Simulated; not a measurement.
{"formula": "Mo6PtGe", "space_group": "Pm-3", "property": "optical response and colour of a metal", "method": {"name": "r²SCAN", "program": "dft", "known_error": "In our tests on 21 metals, its reflectance near 633 nm missed the measured one by 4 percentage points in the median, but by 19 to 28 in copper, TiN and AuAl₂, and in an earlier test by 38 in VN."}, "notes": ["The spectrum is that of independent particles, without local fields or spin–orbit coupling. The free electrons' damping isn't calculated, but taken as 0.1 eV. The transitions between bands are smeared by 0.1 eV, and their lifetimes, which would smooth peaks and dips, are left out.", "A reflectance is a flat surface's at normal incidence, and the colour is that of its mirror reflection in daylight. They and ε are means over polarisations. The film is free-standing and has that mean ε, and the sunlight is AM1.5G. The sphere is far smaller than the wavelength, and a value for a range is a mean over photon energy.", "The lowest plasmon is taken as the first energy at which ε₁ rises through zero with an ε₂ under 2, or under 5 if that zero is sharp. The strongest peak of energy loss can lie far higher. Over 8 eV ε₁ often grazes zero, so the plasmon can be many eV wide, and another zero could have counted. Its energy hasn't been tested against measurement."], "structure": {"cell": {"a": 4.962}, "sites": [["Mo", "6f", 0.2546, 0, 0.5], ["Pt", "1a", 0, 0, 0], ["Ge", "1b", 0.5, 0.5, 0.5]], "relaxed_in": "r²SCAN", "starting_structure": "a guess, made by putting other elements into another crystal's structure, and relaxing or resizing it with learned potentials"}, "values": {"unscreened_plasma_energy_of_free_electrons_eV": 3.48, "lowest_plasmon_eV": 18.22, "interband_onset_eV": null, "reflectance_percent": {"450 nm": 62, "550 nm": 66, "633 nm": 64, "650 nm": 63}, "permittivity_at_633_nm": {"ε1": 4.1, "ε2": 43}, "interband_ε2": {"0.5 eV": 105, "0.75 eV": 75, "1 eV": 74, "1.25 eV": 48, "1.5 eV": 49, "2 eV": 43, "3 eV": 25, "5 eV": 11}, "colour_CIELAB": {"L*": 85, "a*": -1, "b*": 3, "C*": 3}, "sunlight_absorbed_by_an_opaque_piece_percent": 34, "daylight_through_a_10_nm_film_percent": 10, "absorption_of_a_small_sphere_in_water_um2_per_um3": {"400 to 700 nm": 8.2, "700 to 1350 nm": 2.8}, "mean_interband_ε2_from_800_to_2500_nm": 67}, "ground_state": {"method": "r²SCAN", "program": "dft", "energy_above_hull_meV_per_atom": 9, "magnetic_order": "none"}, "notes_on_the_results": {"notes": ["The mean ε₁ first rises through zero at 0.64 eV, but with an ε₂ of 82 that is too damped to count as a plasmon. The lowest zero that is sharp, or has little loss, is the plasmon at 18.22 eV.", "The mean ε₂ of the transitions between bands is already over 1 at 0.3 eV, the lowest energy that is looked at, so no onset is given. A clear window, in which it stays under 1 just above the plasmon, is looked for only where the plasmon lies under 5 eV.", "The absorption of a small sphere of it in water has no strong, clear peak between 0.5 and 5 eV, but rises to 46 μm² per μm³ by 5 eV. The sphere's plasmon needs ε₁ near −3.5 and a small ε₂."]}, "run_times": {"this_property": ["r²SCAN single point with independent-particle optics (8 atoms, 432 k-points, 133 bands, k·p interpolation between the k-points): 49 s on 4 vCPUs (AMD EPYC)."]}}